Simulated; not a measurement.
{"formula": "WPd7", "space_group": "I4/mmm", "property": "orbital make-up of the electronic states", "method": {"name": "r²SCAN, with Löwdin's projections of the states", "program": "our DFT code", "known_error": "In our tests on 61 crystals, our DFT code and VASP agreed within 0.05 eV on a centre and 1 point on a share nine times in ten, but another choice of orbitals often changes a share by 10 to 60% of itself, and typically moves a centre by 0.1 eV, or by 0.3 for an early metal's d and 0.7 for a metal's p."}, "notes": ["Our DFT code projects the states on free atoms' orbitals, made orthogonal by Löwdin's method, and our own script averages over energy, so counts and shares are approximate.", "A shell's centre is the mean energy of the middle 80% of its filled states, over all its element's atoms, and its marks are the means around their 10% and 90% points. Its count includes its share of the bonds, so a formally empty shell has one too.", "Energies are from the Fermi level, and states are counted down to −12 eV, or −17 for W 5d. A shell may have gaps between its marks, so its centre is a mean and needn't be a level. Weight in a distant band can pull a mark far out, and the centre too.", "Densities of states are of both spins, and are converged to about 5%, except beside narrow peaks and in dips. Those at the Fermi level are averaged over about 0.1 eV, so beside a steep edge they take in its tail.", "The rest of the states lies in shells that aren't named, such as most elements' outer s, or in no orbital, as between the atoms. Most metals' empty p shells aren't projected on, so their neighbours' counts and shares take in part of that weight.", "These states are calculated without spin–orbit coupling, which would split W 5d."], "structure": {"cell": {"a": 3.926, "c": 15.467}, "sites": [["W", "2a", 0, 0, 0], ["Pd", "2b", 0, 0, 0.5], ["Pd", "4e", 0, 0, 0.2523], ["Pd", "8g", 0, 0.5, 0.1197]], "relaxed_in": "r²SCAN", "starting_structure": "a calculated one from the Alexandria database"}, "values": {"filled_shells": {"W 5d": {"electrons_per_atom": 4.6, "centre_eV": -3.69, "lower_mark_eV": -5.8, "upper_mark_eV": -0.7}, "Pd 4d": {"electrons_per_atom": 9.2, "centre_eV": -3.1, "lower_mark_eV": -5.3, "upper_mark_eV": -0.9}}, "states_at_the_fermi_level_per_eV_per_atom": 0.74, "mean_states_per_eV_per_atom_in_ranges_from_the_fermi_level": {"−1.5 to 0 eV": 1.16, "−0.3 to 0 eV": 0.64, "0 to 0.3 eV": 0.71, "0 to 1.5 eV": 0.76}, "shares_at_the_fermi_level_percent": {"Pd 4d": 58, "W 5d": 30, "the rest": 13}, "states_at_the_fermi_level_per_eV_per_atom_of_its_element": {"W 5d": 1.75, "Pd 4d": 0.48}}, "ground_state": {"method": "r²SCAN", "program": "our DFT code", "energy_above_hull_meV_per_atom": 48, "magnetic_order": "none"}, "notes_on_the_results": {"notes": ["Within 1.5 eV of the Fermi level the density of states, per eV and atom and averaged over about 0.1 eV, is highest (1.59) at −0.85 eV. Within 1.5 eV of the Fermi level it is lowest (0.44) at the upper end of that range."]}, "run_times": {"this_property": ["Our DFT code, r²SCAN single point with density of states (8 atoms, 9×9×9 k-mesh, 17×17×17 k-mesh for the density of states): 19 s on 16 vCPUs (AMD EPYC)."]}}